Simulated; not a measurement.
{"formula": "Rb2Cd3SnP4", "space_group": "Cm", "property": "band gap", "method": {"name": "HSE06, without phonons or spin–orbit coupling, but for the values that name the coupling", "program": "dft", "known_error": "In our tests on 27 semiconductors to which it gave under 1 eV, HSE06 missed the measured gap by 0.2 eV on average."}, "notes": ["The change that spin–orbit coupling makes to the gap is from HSE06 made self-consistent with it."], "caution": "Some of these results are doubtful; see the notes after them.", "structure": {"cell": {"a": 18.209, "b": 4.311, "c": 7.486, "beta": 114.27}, "sites": [["Rb", "2a", 0, 0, 0], ["Rb", "2a", 0.4976, 0, 0.4824], ["Cd", "2a", 0.1726, 0, 0.5128], ["Cd", "2a", 0.2978, 0, 0.9695], ["Cd", "2a", 0.6725, 0, 0.9847], ["Sn", "2a", 0.8077, 0, 0.4546], ["P", "2a", 0.1323, 0, 0.7943], ["P", "2a", 0.3547, 0, 0.6788], ["P", "2a", 0.6541, 0, 0.3111], ["P", "2a", 0.8559, 0, 0.1817]], "relaxed_in": "r²SCAN+rVV10", "starting_structure": "a calculated one, made by putting other elements into a structure from the Materials Project or the Crystallography Open Database and relaxing it with the learned potential PET-OMat"}, "values": {"band_gap_eV": 0.12, "gap_type": "direct", "valence_top_at": "Γ", "conduction_bottom_at": "Γ", "least_direct_gap_eV": 0.12, "band_gap_with_spin_orbit_eV": 0.12, "least_direct_gap_with_spin_orbit_eV": 0.12}, "ground_state": {"method": "r²SCAN+rVV10", "program": "dft", "energy_above_hull_meV_per_atom": 1, "band_gap_eV": 0.0, "band_gap_with_spin_orbit_eV": 0.0, "magnetic_order": "none"}, "notes_on_the_results": {"notes": ["In so narrow a gap the coupling may have inverted the bands, which this calculation doesn't check.", "The remaining notes are on the crystal's structure and ground state.", "The ground state's bands, in r²SCAN+rVV10, touch or overlap only slightly, and that functional can close a real gap."]}, "run_times": {"this_property": ["HSE06 single point with band energies, 10 runs (10 atoms): from 15 s (16 k-points, bands at 6 k-points) to 1.7 min (80 k-points, bands at 12 k-points) on 16 vCPUs, summing to 7.0 min.", "HSE06+SOC single point with band energies, 2 runs (10 atoms, 36 k-points): 1.7 min (bands at 1 k-point) and 3.0 min (bands at 5 k-points) on 32 vCPUs (Intel Xeon).", "Together these used 4.4 vCPU-hours."]}}